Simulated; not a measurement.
{"formula": "HfNi5Si", "space_group": "P4/mmm", "property": "band gap", "method": {"name": "HSE06, without phonons or spin–orbit coupling", "program": "dft", "known_error": "In our tests HSE06 closed several narrow gaps, of up to 0.3 eV, and an optical one of 0.75 eV. A zero can also be false where the real crystal has a lower symmetry."}, "values": {"band_gap_eV": 0.0}, "structure": {"cell": {"a": 3.697, "c": 6.359}, "sites": [["Hf", "1a", 0, 0, 0], ["Ni", "1c", 0.5, 0.5, 0], ["Ni", "4i", 0, 0.5, 0.2912], ["Si", "1d", 0.5, 0.5, 0.5]], "relaxed_in": "r²SCAN", "starting_structure": "a calculated one from the Alexandria database"}, "ground_state": {"method": "r²SCAN", "program": "dft", "energy_above_hull_meV_per_atom": 85, "band_gap_eV": 0.0, "band_gap_with_spin_orbit_eV": 0.0, "magnetic_order": "none"}, "run_times": {"this_property": ["HSE06 single point with band energies (7 atoms, 216 k-points, bands at 2 k-points): 13 s on 16 vCPUs (AMD EPYC)."]}}